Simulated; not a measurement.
{"property": "binding energies and charge levels of a defect pair", "host": "rutile TiO₂", "formula": "TiO2", "space_group": "P4_2/mnm", "defect": "Nb on a site of Ti next to a vacancy of O", "symbol": "Nb_Ti–v_O", "method": "The defects' values and the gaps are calculated by DFT, and not measured. The main ones are the hybrid HSE06's, with r²SCAN's beside them where those were obtained. The program is the DFT code (and for some runs version 0.2.0), a plane-wave PAW code, at 420 eV, with one mean-value k-point in each supercell. In every functional the cell is held at r²SCAN's lattice, and the host's sites and the distances between them are r²SCAN's. At each charge r²SCAN relaxed many starts in the small cell (sites, bonds made or broken, spins and random moves), and the best of those in the main cell. HSE06 then relaxed the best few at the charges that might be stable, with further starts where a carrier might settle on one atom. Charged cells have Kumagai and Oba's correction (Phys. Rev. B 89, 195205), by our own code, with the static permittivity. Band edges are the perfect crystal's in the same functional, a hybrid's from a coarse mesh plus r²SCAN's change to a fine one, and they aren't shifted to the measured gap. As a check of the size, r²SCAN's lowest structures were relaxed again in the large cell. There is no spin–orbit coupling, dispersion term or vibrational energy. Each run's spin is collinear and fixed. Open shells with no net spin were tried only on dangling bonds in a covalent crystal, or where some moments had turned over by themselves. Holes on separate anions were mostly tried only with parallel spins, so their net spin is undecided.", "known_error": "Against 60 measured levels of pairs, most of them in Si and none a deep one in an oxide, this method's HSE06 missed by 0.09 eV on average and by at most 0.42, so close levels or spins may be in the wrong order, and 14 of the 60 came out metastable or at or beyond a band's edge. Against 18 measured binding energies HSE06 missed by 0.21 eV on average and by at most 0.74, nearly always binding too strongly. Other functionals' values weren't checked against measurements. Levels in wide-gap oxides and nitrides are probably less sure, since they move with the share of exact exchange. The large cell moved about 95% of r²SCAN's levels and bindings by 0.09 eV or less, though it tends to move a layered host's further. Searching 61 defects again, with three times the random moves, found a lower state in HSE06 for 5 of them, by 0.2 to 0.5 eV, and at 7 of 183 stable charges.", "definitions": "The two parts are nearest neighbours of their kinds of site, and an interstitial lies beside its partner or on an atom beside it. A binding energy is the separate parts' energy less the pair's, so it's positive where they attract. At a fixed charge the parts share it in the cheapest way that their counted states allow, which may leave a hole (h⁺) or an electron (e⁻) to the crystal. At a given Fermi level each has its own stable charge, and electrons come and go at that level. A neutral defect is the lowest of its neutral state and its charged ones with their carriers given to the crystal, at the band's edge or self-trapped. Each charge has the lowest sites, shape and spin that were found for it, so a level may join states on unlike sites. Levels are thermodynamic. Stable charges, structures and unlabelled values are HSE06's. A level at or just beyond an edge is of a localised state, and may lie inside the real gap, above all where HSE06's is too narrow. Another functional's values are for the same charges, from its own valence band, and may lie outside its own gap. They're left out where no such state was obtained in it, or its lowest isn't counted. A state isn't counted if a carrier has over 30% of its weight spread on the far half of the atoms, so shallow, hydrogen-like levels are missing, and such a donor or acceptor shows as charged across the gap. Nor is one in which the host breaks down at an extreme charge, by joining its anions with more holes than the parts bring or by further atoms leaving their sites, though most that have a milder charge's shape do count, as do most pairs with v_O at +2. Such states weren't searched in full. A state's energy is its cell's less the perfect cell's, with its electrons exchanged at the valence band's top and no reservoir for its atoms. Its nearest atoms are in Å from its middle. An atom's moment is the spin in its share of the cell, which can be a neighbour's dangling bond's. A small v is a vacancy.", "notes_with_values_in_HSE06_unless_they_name_another_method": ["Some of these results are doubtful; see the notes after them."], "band_gap_eV": {"HSE06": 3.38, "r2SCAN": 2.22}, "binding_energies": {"at_fixed_charge": [{"reaction": "Nb_Ti(+1) + v_O(+2) → Nb_Ti–v_O(+3)", "binding_eV": {"HSE06": -0.22, "r2SCAN": -0.29, "r2SCAN_in_the_large_cell": -0.32}}, {"reaction": "Nb_Ti(0) + v_O(0) → Nb_Ti–v_O(0)", "binding_eV": {"HSE06": -0.31}}], "by_fermi_level_in_HSE06": [{"fermi_level": "the host's own trapped hole's", "reaction": "Nb_Ti(+1) + v_O(+2) → Nb_Ti–v_O(+3)", "binding_eV": {"HSE06": -0.22}}, {"fermi_level": "mid-gap", "reaction": "Nb_Ti(+1) + v_O(+2) → Nb_Ti–v_O(+3)", "binding_eV": {"HSE06": -0.22}}, {"fermi_level": "the host's own trapped electron's", "reaction": "Nb_Ti(0) + v_O(0) → Nb_Ti–v_O(0)", "binding_eV": {"HSE06": -0.31}}], "between_neutral_defects_in_HSE06": {"binding_eV": {"HSE06": -0.31}, "with_their_carriers_in_the_crystal": []}, "further_apart_in_r2SCAN": {"charge": 3, "about": "Some pairings beyond nearest neighbours, on the nearest pair's kinds of site, each relaxed once at its spin, with no search. A negative energy means that it's bound more strongly.", "pairings": [{"sites_apart_Å": 3.49, "energy_above_the_nearest_pair_eV": {"r2SCAN": -0.37}}, {"sites_apart_Å": 3.56, "energy_above_the_nearest_pair_eV": {"r2SCAN": -0.21}}, {"sites_apart_Å": 4.08, "energy_above_the_nearest_pair_eV": {"r2SCAN": -0.26}}, {"sites_apart_Å": 4.52, "energy_above_the_nearest_pair_eV": {"r2SCAN": -0.37}}, {"sites_apart_Å": 4.57, "energy_above_the_nearest_pair_eV": {"r2SCAN": -0.3}}]}}, "stable_charges_in_HSE06": [3, 0], "charge_transition_levels": [{"transition": "(+3/0)", "above_valence_band_eV": {"HSE06": 3.15}, "below_conduction_band_in_HSE06_eV": 0.24}], "levels_of_metastable_charges_between": [{"transition": "(+3/+2)", "above_valence_band_eV": {"HSE06": 3.17}, "below_conduction_band_in_HSE06_eV": 0.22}, {"transition": "(+2/+1)", "above_valence_band_eV": {"HSE06": 3.13}, "below_conduction_band_in_HSE06_eV": 0.26}, {"transition": "(+1/0)", "above_valence_band_eV": {"HSE06": 3.14}, "below_conduction_band_in_HSE06_eV": 0.24}], "parts_alone": {"Nb_Ti": {"stable_charges_in_HSE06": [1, 0], "charge_transition_levels": [{"transition": "(+1/0)", "above_valence_band_eV": {"HSE06": 3.16}, "below_conduction_band_in_HSE06_eV": 0.22}]}, "v_O": {"stable_charges_in_HSE06": [2, 1, 0], "charge_transition_levels": [{"transition": "(+2/+1)", "above_valence_band_eV": {"HSE06": 3.02}, "below_conduction_band_in_HSE06_eV": 0.37}, {"transition": "(+1/0)", "above_valence_band_eV": {"HSE06": 3.17}, "below_conduction_band_in_HSE06_eV": 0.22}]}}, "states": [{"method": "HSE06", "charge": 3, "stable_for_fermi_levels_eV": [0.0, 3.15], "net_spin_μB": 0, "structure": "One Nb lies 0.34 Å from a 6-fold site of Ti, with 5 O at 1.80 to 1.97 Å. A 3-fold site of O is empty, 2.28 Å from the Nb.", "energy_eV": {"HSE06": -1493.352}, "of_which_Kumagai_Oba_correction_eV": -0.055, "nearest_atoms": ["Nb 0.54 -0.54 0.85", "O 1.32 -1.32 2.26", "O 1.13 -1.13 -0.88", "O -0.50 0.51 2.11", "O -1.04 -1.69 0.61", "O 1.69 1.04 0.61", "Ti -2.14 2.15 -0.85", "Ti 0.51 -0.50 -2.56", "O -1.01 2.77 0.58", "O -2.77 1.02 0.58", "O -2.77 1.02 -2.28", "O -1.01 2.77 -2.28"], "next_state_found": {"method": "HSE06", "higher_by_eV": {"HSE06": 0.1}, "net_spin_μB": 0, "structure": "One Nb lies 0.30 Å from a 6-fold site of Ti, with 5 O at 1.80 to 1.94 Å. A 3-fold site of O is empty, 2.28 Å from the Nb."}}, {"method": "HSE06", "charge": 2, "stable_for_fermi_levels_eV": null, "net_spin_μB": 1, "structure": "One Nb lies 0.32 Å from a 6-fold site of Ti, with 5 O at 1.80 to 1.98 Å. A 3-fold site of O is empty, 2.27 Å from the Nb. Its largest moments, in μB, are 0.69 on Ti.", "energy_eV": {"HSE06": -1490.184}, "of_which_Kumagai_Oba_correction_eV": 0.137}, {"method": "HSE06", "charge": 1, "stable_for_fermi_levels_eV": null, "net_spin_μB": 2, "structure": "One Nb lies 0.32 Å from a 6-fold site of Ti, with 5 O at 1.80 to 1.98 Å. A 3-fold site of O is empty, 2.27 Å from the Nb. Its largest moments, in μB, are 0.75 on Ti and 0.68 on Ti.", "energy_eV": {"HSE06": -1487.056}, "of_which_Kumagai_Oba_correction_eV": 0.073}, {"method": "HSE06", "charge": 0, "stable_for_fermi_levels_eV": [3.15, 3.38], "net_spin_μB": 3, "structure": "One Nb lies 0.33 Å from a 6-fold site of Ti, with 5 O at 1.80 to 1.97 Å. A 3-fold site of O is empty, 2.27 Å from the Nb. Its largest moments, in μB, are 0.80 on Ti, 0.75 on Ti and 0.68 on Ti.", "energy_eV": {"HSE06": -1483.916}, "of_which_Kumagai_Oba_correction_eV": 0, "nearest_atoms": ["Nb -0.52 -0.55 -0.85", "O -1.36 -1.33 -2.23", "O -1.13 -1.12 0.88", "O 0.52 0.55 -2.06", "O 1.03 -1.70 -0.61", "O -1.66 1.03 -0.52", "Ti 2.12 2.14 0.85", "Ti -0.51 -0.51 2.58", "O 0.93 2.77 2.18", "O 2.75 0.96 2.18", "O 2.77 1.03 -0.61", "O 1.00 2.80 -0.61", "Ti -0.35 -0.34 -3.72", "Ti 1.89 1.91 3.77", "Ti -2.66 1.94 -2.11"], "next_state_found": {"method": "HSE06", "higher_by_eV": {"HSE06": 0.05}, "net_spin_μB": 3, "structure": "One Nb lies 0.33 Å from a 6-fold site of Ti, with 5 O at 1.81 to 1.96 Å. A 3-fold site of O is empty, 2.28 Å from the Nb. Its largest moments, in μB, are 0.78 on Ti, 0.75 on Ti and 0.67 on Ti."}}], "search": {"charges_tried": [-1, 0, 1, 2, 3, 4], "r2SCAN_relaxations_in_the_small_cell": 277, "r2SCAN_relaxations_in_the_main_cell": 20, "HSE06_relaxations": 21}, "host_crystal": {"lattice": "relaxed in r²SCAN", "primitive_cell_Å": ["0.0000 0.0000 2.9535", "4.5969 0.0000 0.0000", "0.0000 4.5969 0.0000"], "atoms_Å": ["Ti 0.0000 0.0000 0.0000", "Ti 2.2985 2.2985 1.4767", "O 1.4004 1.4004 0.0000", "O 3.1965 3.1965 0.0000", "O 0.8980 3.6989 1.4767", "O 3.6989 0.8980 1.4767"], "static_permittivity_in_r2SCAN_xx_yy_zz": ["taken as 300, since a polar vibration is very soft", "taken as 300, since a polar vibration is very soft", "taken as 300, since a polar vibration is very soft"], "supercells": {"small": {"atoms": 78, "nearest_image_Å": 9.7}, "main": {"atoms": 144, "nearest_image_Å": 12.8, "matrix": [[3, 0, 2], [-3, 2, 0], [-3, 0, 2]], "k_point": [0.23, -0.23, 0.25]}, "large": {"atoms": 324, "nearest_image_Å": 16.4}}}, "notes_on_the_results": {"notes_with_values_in_HSE06_unless_they_name_another_method": ["This host has a very soft polar vibration, so its defects' energies depend more than most on the cell and the lattice.", "Nb_Ti–v_O(+3) fits a point charge poorly, so its correction may be off by 0.2 eV, by a rough estimate.", "In HSE06 the host traps a hole by itself, 0.20 eV from the band's edge, so a further one that a defect holds no more than 0.05 eV deeper isn't counted.", "In HSE06 the host traps an electron by itself, 0.10 eV from the band's edge, so a further one that a defect holds no more than 0.05 eV deeper isn't counted."]}, "run_times": ["search of many r²SCAN relaxations, four at a time, in the small cell, 11 runs (77 to 78 atoms): 315 to 1,917 s each on 16 vCPUs (AMD EPYC).", "r²SCAN relaxation, in the main cell, 26 runs: 44 to 540 s each on 8 vCPUs (AMD EPYC).", "HSE06 band edges, in the primitive cell (6 atoms): 9 s on 32 vCPUs (AMD EPYC).", "r²SCAN band edges, in the primitive cell, 2 runs (6 atoms): 6 to 11 s each on 32 vCPUs (AMD EPYC).", "HSE06 relaxation, in the main cell, 22 runs: 6 to 37 s each on one H100.", "HSE06 relaxation, in the main cell, which ended unfinished: 35 s on one H100.", "r²SCAN relaxation, in the large cell: 66 s on 32 vCPUs (AMD EPYC).", "r²SCAN relaxation, in the large cell, 2 runs: 8 to 14 s each on one H100."]}